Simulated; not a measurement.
{"formula": "Y2CoPtAl4", "space_group": "Amm2", "property": "optical response and colour of a metal", "method": {"name": "r²SCAN", "program": "dft", "known_error": "In our tests on 21 metals, its reflectance near 633 nm missed the measured one by 4 percentage points in the median, but by 19 to 28 in copper, TiN and AuAl₂, and in an earlier test by 38 in VN."}, "notes": ["The spectrum is that of independent particles, without local fields or spin–orbit coupling. The free electrons' damping isn't calculated, but taken as 0.1 eV. The transitions between bands are smeared by 0.1 eV, and their lifetimes, which would smooth peaks and dips, are left out.", "A reflectance is a flat surface's at normal incidence, and the colour is that of its mirror reflection in daylight. They and ε are means over polarisations. The film is free-standing and has that mean ε, and the sunlight is AM1.5G. The sphere is far smaller than the wavelength, and a value for a range is a mean over photon energy.", "The lowest plasmon is taken as the first energy at which ε₁ rises through zero with an ε₂ under 2, or under 5 if that zero is sharp. The strongest peak of energy loss can lie far higher. Over 8 eV ε₁ often grazes zero, so the plasmon can be many eV wide, and another zero could have counted. Its energy hasn't been tested against measurement.", "The remaining notes are on the crystal's structure and ground state.", "r²SCAN puts the magnetic metals Cr, Fe and Co too low in energy beside many of their compounds, so one that has been made can seem unstable, most of all where that element is among its competing phases."], "structure": {"cell": {"a": 7.009, "b": 4.1, "c": 10.301}, "sites": [["Y", "2a", 0, 0, 0], ["Y", "2b", 0.5, 0, 0.1218], ["Co", "2a", 0, 0, 0.2716], ["Pt", "2b", 0.5, 0, 0.8422], ["Al", "4c", 0.1858, 0, 0.7176], ["Al", "4c", 0.2942, 0, 0.3973]], "relaxed_in": "r²SCAN", "starting_structure": "a calculated one from the Open Quantum Materials Database"}, "values": {"unscreened_plasma_energy_of_free_electrons_eV": 3.73, "least_unscreened_plasma_energy_over_polarisations_eV": 3.03, "polarisation_of_plasmon_and_onset": "along b", "lowest_plasmon_eV": 15.38, "interband_onset_eV": null, "reflectance_percent": {"450 nm": 52, "550 nm": 54, "633 nm": 54, "650 nm": 55}, "permittivity_at_633_nm": {"ε1": -0.41, "ε2": 20}, "interband_ε2": {"0.5 eV": 45, "0.75 eV": 32, "1 eV": 21, "1.25 eV": 17, "1.5 eV": 23, "2 eV": 19, "3 eV": 11, "5 eV": 8.1}, "plasmonic_quality_−ε1/ε2_at_633_nm": 0.02, "colour_CIELAB": {"L*": 78, "a*": 1, "b*": 2, "C*": 2}, "sunlight_absorbed_by_an_opaque_piece_percent": 45, "daylight_through_a_10_nm_film_percent": 25, "width_of_hyperbolic_range_eV": 0.0, "absorption_of_a_small_sphere_in_water_um2_per_um3": {"400 to 700 nm": 17, "700 to 1350 nm": 5.6}, "mean_interband_ε2_from_800_to_2500_nm": 26}, "ground_state": {"method": "r²SCAN", "program": "dft", "energy_above_hull_meV_per_atom": 45, "magnetic_order": "none"}, "notes_on_the_results": {"notes": ["The free electrons' plasma energy is 3.73 eV (3.0 along a, 4.5 along b and 3.5 along c). The plasmon is given for light polarised along b, where the crystal conducts best. That polarisation's ε₁ first rises through zero at 1.29 eV, but with an ε₂ of 17 that is too damped to count as a plasmon. The lowest zero that is sharp, or has little loss, is the plasmon at 15.38 eV.", "Up to 8 eV, the mean ε₂ of the transitions between bands has a local peak of 25 at 1.6 eV. For light polarised along b, the ε₂ of the transitions between bands is already over 1 at 0.3 eV, the lowest energy that is looked at, so no onset is given. A clear window, in which it stays under 1 just above the plasmon, is looked for only where the plasmon lies under 5 eV.", "At 633 nm, by axis, ε is −0.96 + 20i along a, −4.1 + 19i along b and 3.8 + 20i along c. Depending on the polarisation, it reflects 55% along a, 58% along b and 51% along c, a contrast of 6 points by the unrounded values.", "The absorption of a small sphere of it in water has no strong, clear peak between 0.5 and 5 eV, but rises to 56 μm² per μm³ by 5 eV. The sphere's plasmon needs ε₁ near −3.5 and a small ε₂.", "From 3.28 eV to 6.15 eV, ε₁ is negative for one polarisation and positive for another, and that is the widest of several such stretches. But to count as hyperbolic it has to be larger in size than ε₂ in both, and no such range is 0.05 eV wide. Within that stretch it comes nearest at 4.25 eV, where ε is −1.8 + 7.0i along a, 2.0 + 7.8i along b and 0.16 + 7.3i along c."]}, "run_times": {"this_property": ["r²SCAN single point with independent-particle optics (8 atoms, 480 k-points, 240-point k-mesh for the optics, 100 bands, k·p interpolation between the k-points): 1.7 min on 4 vCPUs (AMD EPYC)."]}}